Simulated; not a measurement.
{"formula": "FeNi2PdPt", "space_group": "P2_1/m", "property": "plasma frequency and Fermi velocity", "method": {"name": "r²SCAN", "program": "Our DFT code and BoltzTraP2 26.3.1", "known_error": "In our tests on 28 metals, its plasma frequencies missed the measured ones by 13% in the median and were mostly too high, most of all in the magnets Fe and FeSn, at 1.7 and 2.6 times the measured."}, "notes": ["BoltzTraP2 interpolated the bands from 3322 irreducible k-points. The sums over the Fermi surface are at 300 K, without spin–orbit coupling. The plasma frequency is Drude's, unscreened. All electrons are taken to have one mean free path λ, which isn't calculated. Correlations that make electrons heavier are left out.", "These are the figures of the magnetic order that is given, and can change much with that order.", "The remaining notes are on the crystal's structure and ground state.", "r²SCAN puts the magnetic metals Cr, Fe and Co too low in energy beside many of their compounds, so one that has been made can seem unstable, most of all where that element is among its competing phases.", "r²SCAN can give a metal moments that are too large, or that the real one lacks, and can choose the wrong order."], "values": {"plasma_frequency_eV": 4.92, "rms_fermi_velocity_1e5_m_per_s": 3.8, "resistivity_times_mean_free_path_1e-16_ohm_m2": 11.4, "lowest_plasma_frequency_eV": 4.74, "highest_plasma_frequency_eV": 5.0, "resistivity_times_mean_free_path_along_best_axis_1e-16_ohm_m2": 10.1, "resistivity_times_mean_free_path_along_worst_axis_1e-16_ohm_m2": 12.5, "spin_polarisation_of_current_percent": 72}, "structure": {"cell": {"a": 4.463, "b": 4.265, "c": 7.104, "beta": 107.99}, "sites": [["Fe", "2e", 0.237, 0.25, 0.3195], ["Ni", "2e", 0.4093, 0.25, 0.6765], ["Ni", "2e", 0.8293, 0.25, 0.497], ["Pd", "2e", 0.6184, 0.25, 0.1184], ["Pt", "2e", -0.0011, 0.25, 0.8736]], "relaxed_in": "r²SCAN", "starting_structure": "a calculated one from the Alexandria database"}, "ground_state": {"method": "r²SCAN", "program": "our DFT code", "energy_above_hull_meV_per_atom": 100, "magnetic_order": "ferromagnetic"}, "repeats": [{"of": "a sum over the Fermi surface", "report": ["Fermi surface at 300 K, on the structure that our DFT code relaxed, by BoltzTraP2 on VASP's bands in r²SCAN without spin–orbit coupling.", "The plasma frequency is 4.92 eV at 5° from [10−1], 4.90 along b and 4.72 at 22° from the normal to the bc plane, with a root mean square of 4.85. The root-mean-square velocity is 3.76 × 10⁵ m/s.", "With one mean free path for all electrons, the resistivity times that path is 10.3 × 10⁻¹⁶ Ω m² along b, 12.2 at 15° from a and 12.5 at 15° from the normal to the ab plane, with a harmonic mean of 11.6.", "The mean plasma frequency is 4.50 eV for the majority spin and 1.80 eV for the minority spin, which add in squares. In this sum the two have 0.14 and 0.67 states per eV and atom, with root-mean-square velocities of 8.33 and 1.54 × 10⁵ m/s. With one relaxation time, the current's spin polarisation is 72%, in favour of the majority spin.", "Each run chooses its own uniform k-mesh, which here has 4,410 points, so part of any difference from another run may be the mesh's."], "run_times": {"this_calculation": ["BoltzTraP2, band interpolation and Boltzmann transport, 3 runs (10 atoms, 15 bands): from 30 s (164 irreducible k-points) to 49 s (456 irreducible k-points) on 4 vCPUs (AMD EPYC), summing to 1.9 min."]}}], "notes_on_the_results": {"notes": ["The plasma frequency is 4.74 eV at 22° from [101] and 5.00 across that direction, with a root mean square of 4.92.", "The resistivity times λ is 10.1 × 10⁻¹⁶ Ω m² along b, 12.0 at 21° from a and 12.5 at 2° from [101], with a harmonic mean of 11.4.", "The mean plasma frequency is 4.56 eV for the majority spin and 1.83 eV for the minority spin, which add in squares. In these sums the two spins have 0.14 and 0.68 states per eV and atom, with root-mean-square velocities of 8.47 and 1.55 × 10⁵ m/s. With one relaxation time, the current's spin polarisation is 72%, in favour of the majority spin."]}, "run_times": {"this_property": ["Our DFT code, r²SCAN single point with band energies, 19 runs (10 atoms, 672 k-points, spin-polarised): from 23 s (bands at 164 k-points) to 95 s (bands at 320 k-points) on 16 vCPUs, summing to 17 min.", "BoltzTraP2, band interpolation and Boltzmann transport, 3 runs (10 atoms): from 31 s (14 bands, 164 irreducible k-points) to 33 s (15 bands, 1,184 irreducible k-points) on 4 vCPUs (AMD EPYC), summing to 97 s.", "BoltzTraP2, band interpolation and Boltzmann transport (10 atoms, 15 bands, 3,322 irreducible k-points): 67 s on 32 vCPUs (AMD EPYC).", "Together these used 5.2 vCPU-hours."]}}